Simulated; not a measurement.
{"formula": "YMn2Ga2C", "space_group": "P4/mmm", "property": "orbital make-up of the electronic states", "method": {"name": "r²SCAN, with Löwdin's projections of the states", "program": "our DFT code", "known_error": "In our tests on 61 crystals, our DFT code and VASP agreed within 0.05 eV on a centre and 1 point on a share nine times in ten, but another choice of orbitals often changes a share by 10 to 60% of itself, and typically moves a centre by 0.1 eV, or by 0.3 for an early metal's d and 0.7 for a metal's p."}, "notes": ["Our DFT code projects the states on free atoms' orbitals, made orthogonal by Löwdin's method, and our own script averages over energy, so counts and shares are approximate.", "A shell's centre is the mean energy of the middle 80% of its filled states, over all its element's atoms, and its marks are the means around their 10% and 90% points. Its count includes its share of the bonds, so a formally empty shell has one too.", "Energies are from the Fermi level, and states are counted down to −12 eV, or −17 for Y 4d, Ga 4s, Ga 4p and C 2p. A shell may have gaps between its marks, so its centre is a mean and needn't be a level. Weight in a distant band can pull a mark far out, and the centre too.", "Densities of states are of both spins, and are converged to about 5%, except beside narrow peaks and in dips. Those at the Fermi level are averaged over about 0.1 eV, so beside a steep edge they take in its tail.", "The rest of the states lies in shells that aren't named, such as most elements' outer s, or in no orbital, as between the atoms. Most metals' empty p shells aren't projected on, so their neighbours' counts and shares take in part of that weight.", "The d shell of Y is wide enough to take in part of the neighbours' states, so its weight in the filled states and at the Fermi level can be too high.", "The remaining notes are on the crystal's structure and ground state.", "r²SCAN can give a metal moments that are too large, or that the real one lacks, and can choose the wrong order."], "values": {"filled_shells": {"Y 4d": {"electrons_per_atom": 2.1, "centre_eV": -2.74, "lower_mark_eV": null, "upper_mark_eV": -0.6}, "Mn 3d": {"electrons_per_atom": 5.6, "centre_eV": -2.9, "lower_mark_eV": -5.1, "upper_mark_eV": -1.0}, "Ga 4s": {"electrons_per_atom": 1.1, "centre_eV": -7.28, "lower_mark_eV": -8.9, "upper_mark_eV": -3.4}, "Ga 4p": {"electrons_per_atom": 2.4, "centre_eV": -3.04, "lower_mark_eV": -7.2, "upper_mark_eV": -1.0}, "C 2p": {"electrons_per_atom": 3.4, "centre_eV": -3.98, "lower_mark_eV": -5.9, "upper_mark_eV": -1.5}}, "states_at_the_fermi_level_per_eV_per_atom": 0.33, "mean_states_per_eV_per_atom_in_ranges_from_the_fermi_level": {"−1.5 to 0 eV": 0.51, "−0.3 to 0 eV": 0.29, "0 to 0.3 eV": 0.28, "0 to 1.5 eV": 0.5}, "shares_at_the_fermi_level_percent": {"Mn 3d": 45, "Y 4d": 20, "Ga 4p": 15, "C 2p": 9, "Ga 4s": 5, "the rest": 6}, "states_at_the_fermi_level_per_eV_per_atom_of_its_element": {"Y 4d": 0.38, "Mn 3d": 0.44, "Ga 4s": 0.051, "Ga 4p": 0.15, "C 2p": 0.18}}, "structure": {"cell": {"a": 4.035, "c": 5.551}, "sites": [["Y", "1a", 0, 0, 0], ["Mn", "2e", 0, 0.5, 0.5], ["Ga", "2h", 0.5, 0.5, 0.2172], ["C", "1b", 0, 0, 0.5]], "relaxed_in": "r²SCAN", "starting_structure": "a calculated one from the Alexandria database"}, "ground_state": {"method": "r²SCAN", "program": "our DFT code", "energy_above_hull_meV_per_atom": 8, "magnetic_order": "antiferromagnetic"}, "notes_on_the_results": {"notes": ["Part of Y 4d lies far down, among the s bands, which pull its lower mark down to −7.9 eV, so that isn't given as a value.", "Within 1.5 eV of the Fermi level the density of states, per eV and atom and averaged over about 0.1 eV, is highest (0.76) at the upper end of that range. Within 1.5 eV of the Fermi level it is lowest (0.26) at +0.20 eV."]}, "run_times": {"this_property": ["Our DFT code, r²SCAN single point with density of states (12 atoms, 324 k-points, 1,536-point k-mesh for the density of states, spin-polarised): 49 s on 16 vCPUs (AMD EPYC)."]}}